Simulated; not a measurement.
{"formula": "K2AlF5·H2O", "space_group": "Cmcm", "property": "lattice thermal conductivity", "of": {"temperature_K": 600}, "method": {"name": "the phonons' Boltzmann equation with three-phonon, four-phonon and isotope scattering, and wave-like tunnelling between branches, on forces from r²SCAN", "program": "The DFT code, phono3py 4.13 and FourPhonon 1.3, with our own scripts for the force constants", "known_error": "In our tests near 300 K, some in PBEsol, crystals that were too anharmonic for this method or had imaginary modes came out at 0.3 to 4 times the measured value."}, "notes": ["An element's sites are numbered in the order in which the structure lists them.", "Wavevectors q are in the reciprocal axes of the conventional cell.", "The remaining notes are on the crystal's structure and ground state.", "The gap in r²SCAN is typically 20 to 30% too narrow, by our tests."], "caution": "Some of these results are doubtful; see the notes after them.", "structure": {"cell": {"a": 9.045, "b": 7.992, "c": 7.489}, "sites": [["K", "8g", 0.2161, 0.2809, 0.25], ["Al", "4a", 0, 0, 0], ["O", "4c", 0, 0.5315, 0.25], ["H", "8f", 0, 0.3938, 0.6474], ["F", "4c", 0, 0.0016, 0.25], ["F", "8e", 0.1967, 0, 0], ["F", "8f", 0, 0.2238, 0.5]], "relaxed_in": "r²SCAN", "starting_structure": "a measured one from the Crystallography Open Database"}, "values": {"conductivity_W_per_m_K": null}, "ground_state": {"method": "r²SCAN", "program": "dft", "energy_above_hull_meV_per_atom": 0, "magnetic_order": "none"}, "notes_on_the_results": {"notes": ["The conductivity isn't settled, since at 600 K the calculated widths of its phonons are on average 52.0% of their frequencies, counting none as over 100%, and we trust this perturbation theory only up to 8%. Without four-phonon scattering, whose calculated rates are unsure once they are so high, the mean width would be 17.7%. The fitted force constants give no imaginary phonon.", "The solution itself came to 1.45 W/(m K), as a mean over directions. That and the figures below may be far off, and count as no values. In our tests, crystals that were too anharmonic mostly came out at 0.4 to 0.9 times their measured conductivities, but CuI at 4 times. The force constants were fitted to the forces in 64 randomly displaced supercells, with Born charges found by perturbation theory with r²SCAN.", "By direction, the solution came to 0.71 W/(m K) along a, 1.36 along b and 2.28 along c.", "The heat capacity is 2.91 MJ/(m³ K). In displacements as large as classical thermal motion's, the cubic forces are 28% of the harmonic ones. The strongest bonds set that figure, which says little of a loosely held atom. Over all the modes, most of which carry little heat, the phonons' widths are on average 52.0% of their frequencies, and would be 17.7% without four-phonon scattering. Four-phonon collisions make 51% of the scattering of those that carry the heat.", "Half of the heat is carried by phonons below 352 cm⁻¹, and nine tenths below 471, in a spectrum that reaches 3631 and whose widest gap runs from 1694 to 3572. Half is carried by free paths of over 0.32 nm, in modes that hold 5.3% of the heat capacity. Half is carried by phonons that are faster than 2.5 km/s, and half by those that live longer than 0.13 ps. These medians follow whichever modes still carry the heat, so more scattering can raise them. Those figures are of the mean over directions. In the worst one, half of the heat is carried by modes that hold 1.6% of the heat capacity, and the carriers' velocities have a median component that way of 1.1 km/s, and their lifetimes a median of 0.12 ps. In the best, those are 3.4%, 2.7 km/s and 0.13 ps.", "By frequency, 69% of the heat is carried below 400 cm⁻¹, and from there, in steps of 100 cm⁻¹, the shares are 23 and 6%, with 2% above 600. By branch, counted from the lowest at each wavevector, the first 6 carry 3, 2, 4, 3, 1 and 1%, and the other 60 together 85%.", "These are the 8 modes with the largest shares of the heat on this mesh of 250 wavevectors, each with its number of equivalent wavevectors, its frequency, speed and lifetime, and their joint share: branch 43 at q = (4/5, 1/5, 2/5), ×8, 408 cm⁻¹, 5.7 km/s, 0.15 ps, 1.5%; branch 39 at q = (1/5, 3/5, 1/5), ×8, 354 cm⁻¹, 5.0 km/s, 0.17 ps, 1.3%; branch 40 at q = (2/5, 1/5, 1/5), ×8, 360 cm⁻¹, 4.9 km/s, 0.18 ps, 1.3%; branch 39 at q = (3/5, 1/5, 1/5), ×8, 355 cm⁻¹, 4.9 km/s, 0.17 ps, 1.2%; branch 40 at q = (2/5, 2/5, 1/5), ×8, 359 cm⁻¹, 4.8 km/s, 0.17 ps, 1.2%; branch 40 at q = (1/5, 2/5, 1/5), ×8, 360 cm⁻¹, 5.2 km/s, 0.14 ps, 1.2%; branch 39 at q = (3/5, 2/5, 1/5), ×8, 357 cm⁻¹, 4.5 km/s, 0.17 ps, 1.1%; branch 39 at q = (4/5, 1/5, 1/5), ×8, 352 cm⁻¹, 4.9 km/s, 0.14 ps, 1.0%. The modes nearest Γ also stand for the longer waves that the mesh misses, so their shares, and those of the lowest frequencies, depend on the mesh. The four-phonon rates are sampled at random, so the lifetime and share of a mode that is scattered mostly that way can be far off.", "It would be 24% higher without four-phonon scattering, the same with one isotope of each element, and the same by relaxation times, which treat every collision as resisting the flow. Tunnelling between modes gives 88% of it, or 1.3 W/(m K), which is left out of the shares of the heat above. In grains of 100 nm, whose walls scatter every phonon, it is 1.45 W/(m K), or 100% as much. That includes 1.3 W/(m K) of tunnelling, which was calculated again with the walls' scattering added to the modes' widths. Of the heat in those grains, tunnelling aside, half is carried below 352 cm⁻¹ and nine tenths below 471, and the lowest three branches carry 9%. With tunnelling, the conductivity within such a grain is 0.71 W/(m K) along a, 1.36 along b and 2.28 along c. Tunnelling isn't calculated again for the mean values without four-phonon scattering and with one isotope of each element, but is held at 1.3 W/(m K).", "By the fitted force constants, the lowest optical mode at Γ is 27 cm⁻¹, with 80% of its kinetic energy on F (40% on F2 and 35% on F3) and 19% on K; and the lowest mode of the waves that double the cell, at the zone-boundary point q = (1, 0, 0), is 13 cm⁻¹, with 76% of its kinetic energy on F (41% on F2 and 18% on F3) and 15% on K. Under 40 cm⁻¹ the fit can be off by tens of cm⁻¹, and can hide a weak instability. A mode can be low because its atoms are heavy, so these shares needn't show which atom is held most loosely.", "At 600 K its phonons are strongly damped. Heat then also shifts their frequencies, which is left out, and can change the value by a third or more. The widths and the four-phonon share may be too high, and the conductivity too low, since the crystal has stiff bonds, with phonons up to 3631 cm⁻¹, and where such bonds swing, as in a molecular ion, this method can overstate four-phonon scattering. Hydrogen's zero-point motion is large, and its effect on the force constants is left out. In our test, r²SCAN gave LiH 1.5 times its measured conductivity, and NaH 3 times a pressed pellet's.", "In its harmonic spectrum, by frozen waves, a mode at Γ or on the zone's boundary is too soft, beside the calculation's noise, to be sure of its frequency or that it's real."]}, "run_times": {"this_property": ["Drawing of randomly displaced supercells: 3 s on 4 vCPUs (AMD EPYC).", "r²SCAN single point, 56 runs: from 7 s (66 atoms, 2×2×2 k-mesh) to 23 s (110 atoms, 2×2×2 k-mesh) on 16 vCPUs (AMD EPYC), summing to 12 min.", "r²SCAN single point, 12 runs: from 17 s to 23 s (both of those: 66 atoms, 4 k-points) on 4 vCPUs (AMD EPYC), summing to 4.2 min.", "r²SCAN DFPT permittivity and Born charges with their ground state (22 atoms, 36 k-points, further k-points of its own for the field's response): 14 s on 16 vCPUs (AMD EPYC).", "phono3py and FourPhonon, phonon Boltzmann transport with three-phonon scattering and randomly sampled four-phonon processes, after a fit of force constants to given forces (22 atoms, 250 three-phonon q-points): 6.2 min on 16 vCPUs (AMD EPYC).", "Together these used 5.3 vCPU-hours."]}}